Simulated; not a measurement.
{"formula": "Cd(PF6)Cl", "space_group": "P1", "property": "band gap", "method": {"name": "HSE06, without phonons or spin–orbit coupling, but for the values that name the coupling", "program": "dft"}, "notes": ["Coordinates of k are in the reciprocal axes of the conventional cell."], "caution": "The crystal's structure or ground state is in some doubt; see the notes after the results.", "values": {"band_gap_eV": 5.02, "gap_type": "indirect", "valence_top_at": "zone-boundary point k = (0.5, 0, −0.5)", "conduction_bottom_at": "Γ", "least_direct_gap_eV": 5.08, "least_direct_gap_at": "Γ", "band_gap_with_spin_orbit_eV": 5.01}, "structure": {"cell": {"a": 4.54, "b": 5.089, "c": 5.588, "alpha": 94.49, "beta": 90.52, "gamma": 101.19}, "sites": [["Cd", "1a", 0, 0, 0], ["P", "1a", 0.9729, 0.4374, 0.6193], ["Cl", "1a", 0.4851, 0.9274, 0.1506], ["F", "1a", 0.1095, 0.3414, 0.3707], ["F", "1a", 0.1759, 0.7338, 0.6209], ["F", "1a", 0.2421, 0.3411, 0.7693], ["F", "1a", 0.7077, 0.5251, 0.4842], ["F", "1a", 0.777, 0.1363, 0.6422], ["F", "1a", 0.8438, 0.5276, 0.8831]], "relaxed_in": "r²SCAN+rVV10", "starting_structure": "a calculated one from the Alexandria database"}, "ground_state": {"method": "r²SCAN+rVV10", "program": "dft", "energy_above_hull_meV_per_atom": 24, "band_gap_eV": 4.0, "magnetic_order": "none"}, "notes_on_the_results": {"notes": ["The gap with spin–orbit coupling is HSE06's, less the 0.01 eV that the coupling takes from the gap in r²SCAN on this structure.", "The remaining notes are on the crystal's structure and ground state.", "The crystal's strongest bonds, judged by their lengths, formed layers before its relaxation, and now form a three-dimensional network."], "on_the_method": {"known_error": "In our tests on ten ionic halides to which it gave 4 to 6 eV, HSE06 was 1.1 to 2.6 eV narrower than the measured band gap."}}, "run_times": {"this_property": ["HSE06 single point with band energies (9 atoms, 48 k-points, bands at 5 k-points): 28 s on 16 vCPUs (Intel Xeon).", "r²SCAN single point (9 atoms, 80 k-points): 13 s on 4 vCPUs (Intel Xeon).", "r²SCAN single point (9 atoms, 300 k-points): 23 s on 16 vCPUs (Intel Xeon).", "r²SCAN single point with band energies (9 atoms, 80 k-points, bands at 259 k-points): 20 s on 16 vCPUs (Intel Xeon).", "r²SCAN single point with band energies (9 atoms, 80 k-points, bands at 38 k-points): 24 s on 4 vCPUs (Intel Xeon).", "r²SCAN+SOC single point with band energies (9 atoms, 80 k-points, with a search for the band edges over many further k-points): 34 s on 16 vCPUs (Intel Xeon).", "Together these used 30 vCPU-minutes.", "Of these, the runs added for a study of the band edges with spin–orbit coupling (methods run: r²SCAN, r²SCAN+SOC) used 23 vCPU-minutes.", "A calculation may also rest on runs that weren't added for it."]}}